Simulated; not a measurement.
{"formula": "TaMo2O8", "space_group": "Cm", "property": "relaxed structure and formation energy", "method": {"name": "r²SCAN+U (U = 2.7 eV on Mo)", "program": "dft", "known_error": "On oxides and halides with a U in our tests, it missed measured formation enthalpies by 0.03 eV per atom and volumes by 1% on average. Its competing phases and elements may have used any of our builds. Put on one zero, their energies agreed within 0.13 meV per atom in nine of ten, but about one magnetic run in fifty ended in another state."}, "notes": ["The values with spin–orbit coupling rest on a further run, with no atom moved and the spins started along c. All the others leave it out.", "The hull is built from a list of measured and predicted phases of these elements, in the same method. Most of those were relaxed by a learned potential and then loosely by DFT, which in a few left the potential's cell as it was.", "The energies of the metals with a U, and of O₂, F₂ and Cl₂, each have a shift that is fitted to measured formation enthalpies.", "A label such as Mo1 counts that element's sites, in the structure's order.", "The formation energy is relative to bcc Ta, Mo's fitted energy and O₂'s fitted energy.", "Our list of phases has no other structure of this formula, so none was compared.", "Its gap is called direct or indirect in the zone of the magnetic cell, which is twice as large as the crystal's primitive cell and folds its bands.", "The gap in r²SCAN+U may be too narrow, but a U on Mo or W can also open a gap in a crystal that is really a metal.", "r²SCAN+U can choose the wrong magnetic order, or give one to a crystal that really has none.", "A U can give moments to a compound with one d electron that really has none, as it does the metal SrVO₃, and VO₂, whose ions really pair."], "caution": "Some of these results are doubtful; see the notes after them.", "values": {"formation_energy_eV_per_atom": -2.297, "energy_above_hull_meV_per_atom": 44, "band_gap_eV": 1.67, "gap_is_direct": false, "least_direct_gap_eV": 1.79, "density_g_per_cm3": 4.71, "volume_Å3_per_atom": 16.06, "magnetic_order": "antiferromagnetic", "kind_of_order_is_decided_in_this_method": true, "net_moment_μB_per_formula_unit": 0.0, "formation_energy_with_spin_orbit_eV_per_atom": -2.295, "band_gap_with_spin_orbit_eV": 1.66, "dimensions_of_bonding": 3, "is_polar": true, "nearest_neighbours_Å": {"Mo–O": 1.69, "Ta–O": 1.84}, "neighbours": {"Ta": "6 O (3 at 1.84 to 1.88 and 3 at 2.11 to 2.13 Å) [TaO₆ octahedron, uneven bonds, angles 80 to 99°]", "Mo1": "4 O (1 at 1.76 and 3 at 1.77 Å) [MoO₄ tetrahedron]", "Mo2": "5 O (1 at 1.69 and 4 at 1.90 to 2.17 Å) [MoO₅ trigonal bipyramid]", "O1 and O6": "1 Mo at 1.76 to 1.77 Å and 1 Ta at 2.11 to 2.13 Å (Mo–O–Ta 148 to 166°)", "O2": "2 Mo at 1.77 and 2.17 Å (119° apart)", "O3": "1 Mo at 1.69 Å", "O4 and O5": "1 Ta at 1.84 to 1.88 Å and 1 Mo at 1.90 to 1.94 Å (Ta–O–Mo 166 to 179°)"}, "shortest_distances_of_other_pairs_Å": {"Mo–Mo": 3.4, "Ta–Mo": 3.74}, "lowest_mixture_of_other_formulas": [{"formula": "Ta2Mo2O11", "space_group": "R-3m", "share_of_atoms": 0.682, "formation_energy_eV_per_atom": -2.515, "structure_is_from": "the Materials Project"}, {"formula": "Mo9O26", "space_group": "P2/c", "share_of_atoms": 0.199, "formation_energy_eV_per_atom": -1.916, "structure_is_from": "the Materials Project"}, {"formula": "MoO2", "space_group": "P4_2/mnm", "share_of_atoms": 0.119, "formation_energy_eV_per_atom": -2.052, "structure_is_from": "the Materials Project"}], "energy_above_that_mixture_meV_per_atom": 44}, "structure": {"cell": {"a": 9.423, "b": 5.896, "c": 6.397, "beta": 96.24}, "sites": [["Ta", "2a", 0, 0, 0], ["Mo", "2a", 0.3617, 0, 0.3067], ["Mo", "2a", 0.6281, 0, 0.7107], ["O", "2a", 0.175, 0, 0.2404], ["O", "2a", 0.4055, 0, 0.5822], ["O", "2a", 0.6746, 0, 0.463], ["O", "2a", 0.8196, 0, 0.8572], ["O", "4b", 0.0837, 0.2287, 0.8494], ["O", "4b", 0.4309, 0.2476, 0.1986]], "relaxed_in": "r²SCAN+U (U = 2.7 eV on Mo)", "before_relaxation": {"source": "a calculated one from the Alexandria database", "space_group": "Cm", "cell": {"a": 9.544, "b": 5.981, "c": 6.68, "beta": 97.14}, "sites": [["Ta", "2a", 0, 0, 0], ["Mo", "2a", 0.3708, 0, 0.2998], ["Mo", "2a", 0.625, 0, 0.7174], ["O", "2a", 0.1844, 0, 0.2217], ["O", "2a", 0.4077, 0, 0.5706], ["O", "2a", 0.6839, 0, 0.4838], ["O", "2a", 0.8143, 0, 0.8788], ["O", "4b", 0.0754, 0.2271, 0.8473], ["O", "4b", 0.4432, 0.2479, 0.2001]]}}, "notes_on_the_results": {"notes": ["DFT reaches this structure both by itself and after a learned potential has taken the relaxation's first steps. No distortion of lower symmetry was looked for, except any that an order of spins or orbitals brings, so the crystal may be unstable against one.", "Through its 6 O, Ta shares corners with 6 Mo. Through its 4 O, Mo1 shares corners with 3 Ta and 1 Mo (Mo–O–Mo 119°). Through its 5 O, Mo2 shares corners with 3 Ta and 1 Mo (Mo–O–Mo 119°).", "The strongest bonds, judged by their lengths, form a three-dimensional network, which would be layers without the Mo–O bonds of 2.17 Å or more.", "Occupations of the d shells' natural orbitals, out of 1 for each spin, with U = 2.7 eV on Mo: Mo1, 0.41, 0.40, 0.38 × 3 in both spins; Mo2, majority 0.94, 0.41, 0.39, 0.36, 0.31 and minority 0.38, 0.36, 0.32, 0.30, 0.19.", "The electrons with a U may settle in several states, and this is the lowest that a search found in this cell."]}, "run_times": {"relaxation_and_ground_state": ["The learned potential PET-MAD, first guess at the structure, which DFT may not use (11 atoms): 19 s on 4 vCPUs (AMD EPYC).", "r²SCAN+U single point, 14 runs: from 7 s (11 atoms, 48 k-points, light settings) to 22 s (22 atoms, 24 k-points, spin-polarised, light settings) on 4 vCPUs (AMD EPYC), summing to 3.3 min.", "r²SCAN+U single point, 5 runs (spin-polarised): from 11 s (22 atoms, 24 k-points, light settings) to 22 s (22 atoms, 120 k-points) on 16 vCPUs (AMD EPYC), summing to 74 s.", "r²SCAN+U search for the lowest filling of the orbitals, 3 runs (spin-polarised, light settings): from 12 s (22 atoms, 8 k-points) to 33 s (11 atoms, 18 k-points) on 4 vCPUs (AMD EPYC), summing to 61 s.", "r²SCAN+U relaxation, 4 runs: from 13 s (11 atoms, 36 k-points, spin-polarised, 9 steps) to 28 s (11 atoms, 135 k-points, spin-polarised, 11 steps) on 16 vCPUs (AMD EPYC), summing to 76 s.", "r²SCAN+U relaxation (11 atoms, 48 k-points, 13 steps): 30 s on 4 vCPUs (AMD EPYC).", "r²SCAN+U single point with band energies, 3 runs (22 atoms, spin-polarised): from 15 s (18 k-points, bands at 13 k-points) to 48 s (120 k-points, bands at 85 k-points) on 16 vCPUs (AMD EPYC), summing to 88 s.", "r²SCAN+U+SOC single point with band energies (22 atoms, 18 k-points, bands at 13 k-points): 84 s on 16 vCPUs (AMD EPYC).", "Together these used 1.8 vCPU-hours."]}}